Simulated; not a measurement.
{"formula": "ScNiAl2", "space_group": "Cmcm", "property": "shifts of the vibrations at Γ with pressure", "method": {"name": "harmonic modes at Γ, from force constants by perturbation theory in r²SCAN, in cells with 2% less and more volume, with the shape and atoms relaxed", "program": "The DFT code, with our own scripts for the modes and their slopes", "known_error": "In our only test on a metal, Sb, the slope was nearly twice the measured one, while in 14 insulators without moments, half of 62 measured slopes, all under 10 cm⁻¹ per GPa, were met within 0.4."}, "notes": ["A Grüneisen parameter is −d ln ν/d ln V, and a slope is that times the frequency over the bulk modulus, both at zero pressure and 0 K.", "In our tests, two codes' Grüneisen parameters differed by up to 0.15 for lines above 170 cm⁻¹, and mostly by up to 0.4 for those from 90 to 150, and none under 90 was compared. For a line near 90 cm⁻¹ that pressure softens fast, they were −5.9 and −4.4.", "In our tests on 20 non-magnetic metals in r²SCAN, 1.5 times the k-points along each axis changed the highest line's Grüneisen parameter by 3% or less in 18, and by 10 and 14% in the other two.", "The k-points can move a metal's low modes far: in our tests a denser mesh raised one by half in one metal, and made a large imaginary one real in another."], "caution": "Some of these results are doubtful; see the notes after them.", "structure": {"cell": {"a": 3.99, "b": 9.498, "c": 6.656}, "sites": [["Sc", "4c", 0, 0.0662, 0.25], ["Ni", "4c", 0, 0.7897, 0.25], ["Al", "8f", 0, 0.3518, 0.0513]], "relaxed_in": "r²SCAN", "starting_structure": "a calculated one from the Materials Project"}, "values": {"highest_mode_slope_cm-1_per_GPa": 4.5, "highest_mode_gruneisen_parameter": 1.35, "least_gruneisen_parameter_of_modes_from_50_cm-1": 1.05, "modes": [{"frequency_cm-1": 165, "symmetry": "B1u", "allowed_in": "infrared", "gruneisen_parameter": 1.3, "slope_cm-1_per_GPa": 1.9, "kinetic_energy_and_motion": "Sc 46%, Ni 28%, Al 26%"}, {"frequency_cm-1": 166, "symmetry": "Ag", "allowed_in": "Raman", "gruneisen_parameter": 1.1, "slope_cm-1_per_GPa": 1.6, "kinetic_energy_and_motion": "Ni 75%, Sc 22%"}, {"frequency_cm-1": 177, "symmetry": "B1g", "allowed_in": "Raman", "gruneisen_parameter": 1.05, "slope_cm-1_per_GPa": 1.6, "kinetic_energy_and_motion": "Ni 74%, Al 20%"}, {"frequency_cm-1": 177, "symmetry": "B3g", "allowed_in": "Raman", "gruneisen_parameter": 1.54, "slope_cm-1_per_GPa": 2.4, "kinetic_energy_and_motion": "Sc 54%, Ni 32%"}, {"frequency_cm-1": 199, "symmetry": "B3u", "allowed_in": "infrared", "gruneisen_parameter": 2.0, "slope_cm-1_per_GPa": 3.5, "kinetic_energy_and_motion": "Sc 61%, Ni 38%"}, {"frequency_cm-1": 200, "symmetry": "Ag", "allowed_in": "Raman", "gruneisen_parameter": 1.83, "slope_cm-1_per_GPa": 3.2, "kinetic_energy_and_motion": "Sc 55%, Al 23%, Ni 21%"}, {"frequency_cm-1": 201, "symmetry": "B1g", "allowed_in": "Raman", "gruneisen_parameter": 1.82, "slope_cm-1_per_GPa": 3.2, "kinetic_energy_and_motion": "Sc 87%"}, {"frequency_cm-1": 216, "symmetry": "B2u", "allowed_in": "infrared", "gruneisen_parameter": 1.94, "slope_cm-1_per_GPa": 3.7, "kinetic_energy_and_motion": "Ni 57%, Sc 36%"}, {"frequency_cm-1": 221, "symmetry": "B3g", "allowed_in": "Raman", "gruneisen_parameter": 1.23, "slope_cm-1_per_GPa": 2.4, "kinetic_energy_and_motion": "Ni 44%, Sc 31%, Al 25%"}, {"frequency_cm-1": 235, "symmetry": "B1u", "allowed_in": "infrared", "gruneisen_parameter": 1.11, "slope_cm-1_per_GPa": 2.3, "kinetic_energy_and_motion": "Al 74%, Sc 16%"}, {"frequency_cm-1": 260, "symmetry": "Au", "allowed_in": "neither Raman nor infrared", "gruneisen_parameter": 1.46, "slope_cm-1_per_GPa": 3.4, "kinetic_energy_and_motion": "Al 100%"}, {"frequency_cm-1": 271, "symmetry": "B2u", "allowed_in": "infrared", "gruneisen_parameter": 1.26, "slope_cm-1_per_GPa": 3.0, "kinetic_energy_and_motion": "Al 60%, Sc 34%"}, {"frequency_cm-1": 291, "symmetry": "B3g", "allowed_in": "Raman", "gruneisen_parameter": 1.76, "slope_cm-1_per_GPa": 4.5, "kinetic_energy_and_motion": "Al 79%"}, {"frequency_cm-1": 302, "symmetry": "B3g", "allowed_in": "Raman", "gruneisen_parameter": 1.43, "slope_cm-1_per_GPa": 3.8, "kinetic_energy_and_motion": "Al 82%, Ni 17%"}, {"frequency_cm-1": 306, "symmetry": "B2g", "allowed_in": "Raman", "gruneisen_parameter": 1.21, "slope_cm-1_per_GPa": 3.3, "kinetic_energy_and_motion": "Al 100%"}, {"frequency_cm-1": 308, "symmetry": "Ag", "allowed_in": "Raman", "gruneisen_parameter": 1.97, "slope_cm-1_per_GPa": 5.3, "kinetic_energy_and_motion": "Al 79%, Sc 21%"}, {"frequency_cm-1": 312, "symmetry": "B3u", "allowed_in": "infrared", "gruneisen_parameter": 1.59, "slope_cm-1_per_GPa": 4.4, "kinetic_energy_and_motion": "Al 65%, Ni 25%"}, {"frequency_cm-1": 316, "symmetry": "B1u", "allowed_in": "infrared", "gruneisen_parameter": 1.52, "slope_cm-1_per_GPa": 4.3, "kinetic_energy_and_motion": "Al 65%, Ni 25%"}, {"frequency_cm-1": 334, "symmetry": "B1g", "allowed_in": "Raman", "gruneisen_parameter": 1.4, "slope_cm-1_per_GPa": 4.1, "kinetic_energy_and_motion": "Al 79%"}, {"frequency_cm-1": 370, "symmetry": "B2u", "allowed_in": "infrared", "gruneisen_parameter": 1.34, "slope_cm-1_per_GPa": 4.4, "kinetic_energy_and_motion": "Al 98%"}, {"frequency_cm-1": 381, "symmetry": "Ag", "allowed_in": "Raman", "gruneisen_parameter": 1.35, "slope_cm-1_per_GPa": 4.5, "kinetic_energy_and_motion": "Al 95%"}], "bulk_modulus_GPa": 113, "percent_change_of_axes_for_1_percent_of_volume": {"a": 0.26, "b": 0.39, "c": 0.35}}, "ground_state": {"method": "r²SCAN", "program": "dft", "energy_above_hull_meV_per_atom": 0, "magnetic_order": "none"}, "notes_on_the_results": {"notes": ["If it's really a metal, free electrons largely hide the infrared lines.", "A separate calculation of its harmonic spectrum, by frozen waves, found no imaginary mode at its own wavevectors."]}, "run_times": {"this_property": ["r²SCAN relaxation in a fixed cell, 6 runs (8 atoms, 800 k-points): from 9 s (2 steps) to 21 s (4 steps) on 16 vCPUs (AMD EPYC), summing to 88 s.", "r²SCAN DFPT Γ-point phonons with their ground state, 3 runs (8 atoms, 800 k-points): 7.8 to 9.3 min each on 16 vCPUs, summing to 25 min.", "Together these used 7.1 vCPU-hours."]}}